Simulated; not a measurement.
{"formula": "Sr4Zr3TiO12", "space_group": "P-1", "property": "point defect", "of": {"defect": "Nb on Ti's site"}, "method": {"name": "DD-RSH-CAM supercell at one k-point, with the atoms held where r²SCAN left them after a search in PBEsol, and corrected for its size", "program": "VASP 6.6.1, with our DFT code for the band gap and the permittivities, and pydefect 0.10.1 for the correction", "known_error": "Seventeen donors' levels were 0.19 eV from measured ones on average, but the six deeper than 0.1 eV were 0.4 off and the worst 1.7."}, "notes": ["Only the nearest neighbours are listed, so longer bonds may be left out.", "The remaining notes are on the crystal's structure and ground state.", "In a wide-gap oxide of Ti, V, Nb, Ta, Mo or W, the gap in r²SCAN is typically 0 to 15% below the measured edge of absorption, by our tests."], "caution": "Some of these results are doubtful; see the notes after them.", "structure": {"cell": {"a": 5.736, "b": 5.742, "c": 8.138, "alpha": 89.94, "beta": 89.97, "gamma": 89.94}, "sites": [["Sr", "2i", 0.0022, 0.4805, 0.7416], ["Sr", "2i", 0.4975, 0.9778, 0.7421], ["Zr", "1a", 0, 0, 0], ["Zr", "1b", 0, 0, 0.5], ["Zr", "1e", 0.5, 0.5, 0], ["Ti", "1h", 0.5, 0.5, 0.5], ["O", "2i", 0.0636, 0.9849, 0.2511], ["O", "2i", 0.2023, 0.7017, 0.9663], ["O", "2i", 0.2417, 0.7264, 0.5309], ["O", "2i", 0.2735, 0.241, 0.5287], ["O", "2i", 0.2985, 0.2022, 0.9694], ["O", "2i", 0.4424, 0.4916, 0.2592]], "relaxed_in": "r²SCAN", "starting_structure": "a calculated one from the Materials Project"}, "values": {"host_band_gap_eV": 5.54, "stable_charges": null, "transition_levels": [{"charges": "+1/0", "above_valence_band_eV": null, "below_conduction_band_eV": null}]}, "ground_state": {"method": "r²SCAN", "program": "our DFT code", "energy_above_hull_meV_per_atom": 14, "magnetic_order": "none"}, "notes_on_the_results": {"notes": ["Charges from +1 to −1 were calculated, in a supercell of 80 atoms whose images lie 11.5 Å apart. There, at one mean-value k-point, away from Γ, VASP relaxed ten defect structures with PBEsol, and then, with r²SCAN, the best at each charge that the defect held. A relaxation stops, often at its first step in the second functional, once it is predicted to gain under 4 meV more in the first or 8 meV in the second, and that gain is counted. One that runs out of steps may have up to 50 meV left. The size correction (after Kumagai and Oba) uses a static permittivity of 65 to over 200 by axis.", "VASP then ran DD-RSH-CAM on two of the defect's structures and on the perfect cell, with the atoms held. Those are the states that were stable in r²SCAN or might become so, with any other spin that lay lowest in PBEsol but that neither of the two could hold, and the hybrid hasn't tested any other charge. The valence-band top is the perfect cell's highest level, moved by r²SCAN's step from its k-point to the true top, and the gap of 5.5 eV is DD-RSH-CAM's by our DFT code. DD-RSH-CAM's share of exact exchange falls from 100% at short range to 22% at long range, which is the inverse of the crystal's electronic permittivity, and is half way between at 0.3 Å. Where a band edge is made of d levels whose shell isn't full, DD-RSH-CAM's gap can be far too wide: by 1 to 3 eV in the monoxides from MnO to NiO (Liu et al., 2020, J. Phys.: Condens. Matter 32, 015502). In our tests it is 0.7 eV too wide in TiO₂, whose shell is empty, and in LiCoO₂, whose cobalt has no moment, it is 6.5 eV where HSE06 gives 4.2.", "The study in r²SCAN has these doubts. An electron traps itself beside it by 0.35 eV, and in the perfect crystal by 0.28 eV, so the defect hardly binds it, and the energy and levels at a charge of 0 aren't counted. The hybrid ran only on its structures, so a level beside a charge of 0 isn't settled here either.", "As the Fermi level rises through the gap, the defect's charge seems to go from +1 to 0. (+1/0) isn't settled, and came out 4.64 eV above the valence-band top and 0.90 eV below the conduction-band bottom. No negative state was found to be stable in the gap (but no starting structure put a second electron into the first one's distortion).", "Counting from the valence-band top, the study from r²SCAN's energies, in HSE06's gap of 4.2 eV, has (+1/0) at 3.89 eV. That puts (+1/0) 0.35 eV below HSE06's conduction-band bottom. That study's energy at a charge of 0 isn't plain r²SCAN's, whose self-interaction tends to spread a carrier. The trapped electron's energy is taken from its orbital, as calculated in the same structure without that carrier. Not all of that study's levels are settled.", "At a charge of +1, it has 6 O at 2.01 Å, where Ti had 6 O at 1.99 Å. At a charge of 0, with one unpaired electron and 83% of the atoms' spin on one Nb, it has 6 O at 2.02 to 2.07 Å, where Ti had 6 O at 1.99 Å.", "With self-interaction taken out, the study in r²SCAN traps an electron 0.35 eV from the conduction-band bottom, at a charge of 0. Methods can differ by half an eV or more on such a carrier, even on one structure.", "Where Nb has a partly filled d or f shell, its levels are less sure, since its structures and spins come from semilocal functionals, and a hybrid too can misplace such a shell. At a charge of −1 the extra electrons spread widely from each of the search's usual starting structures that settled in PBEsol, whose conduction band lies too low. So three distorted starting structures were relaxed again at a k-point where that band lies 0.17 eV higher. None gave a settled structure with those electrons localised in the gap. A DX centre isn't ruled out."]}, "run_times": {"this_property": ["Our DFT code, r²SCAN DFPT permittivity and Born charges with their ground state (20 atoms, 36 k-points, further k-points of its own for the field's response): 29 s on 16 vCPUs (AMD EPYC).", "Our DFT code, RPA@r²SCAN dielectric matrix at one q-point with its ground state (20 atoms, 2 k-points, 1,118 empty bands, 150 eV screening cutoff): 31 s on 16 vCPUs (Intel Xeon).", "Our DFT code, DD-RSH-CAM single point (20 atoms, 24 k-points): 49 s on 16 vCPUs (Intel Xeon).", "Our DFT code, r²SCAN single point (20 atoms, 36 k-points): 22 s on 4 vCPUs (Intel Xeon Platinum 8488C).", "Our DFT code, HSE06 single point (20 atoms, 24 k-points): 62 s on 16 vCPUs (AMD EPYC).", "Our DFT code, r²SCAN single point with band energies (20 atoms, 64 k-points, bands at 4 k-points): 23 s on 4 vCPUs (Intel Xeon Platinum 8488C).", "Our DFT code, r²SCAN DFPT Γ-point phonons, permittivity and Born charges with their ground state (20 atoms, 36 k-points, further k-points of its own for the field's response): 3.0 min on 4 vCPUs (Intel Xeon 6975P-C).", "Our DFT code, r²SCAN DFPT Γ-point phonons with their ground state (20 atoms, 150 k-points): 2.1 min on 16 vCPUs (AMD EPYC).", "pydefect, finite-size charge corrections, 17 runs: 2 to 3 s each on 4 vCPUs (AMD EPYC), summing to 40 s.", "Its runs, timed or not, include those on the perfect crystal, and the semilocal search for the defect's structures."]}}